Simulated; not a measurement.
{"series": "Core levels after adsorption of GaEt3 on hydroxylated crystalline oxides", "what_changes": "the oxide", "about": "These values are gathered from the members' own records, and the series may have further members that aren't given here. A pair of members is compared in the methods that have both. The methods disagree on it if two put it in opposite orders, each by more than any stated margin, and it's otherwise too close to tell if one is within that margin. Signs are counted likewise. A percentage is null where the mean size is within the margin. Agreement between methods doesn't show that they're right.", "quantities": [{"quantity": "Ga 2p3/2 binding energy from the clean face's vacuum level, in eV", "methods_and_checks": ["Plane-wave PAW DFT in VASP 6.6.1, as the difference of total energies with and without a core hole, corrected on a surface for the hole's periodic images. Each functional takes the same structure, which r²SCAN+rVV10 in our DFT code relaxed, mostly from a learned potential's proposal. Each element's binding energies are tied to one measured line, so the functionals' agreement on their size shows little, and it's their changes between members that test them. The runs have a frozen core, and on our test molecules r²SCAN's 2p shifts of Al, Si, P and S were on average 6 to 7% larger than all-electron PySCF's, by up to 0.6 eV, and some metals' were off by as large a share or more. A small shift whose initial- and final-state parts nearly cancel can be off by a larger one. A member with unlike atoms of an element gives the sort that its note names. Unless the quantity names an element, that atom can be of another element from one member to the next, as the one that binds comes first. Outside metals each face has its own zero, its vacuum level, so a change of binding energy between faces includes that of their potentials, and spectra wouldn't show it as it stands. Members can differ in their site and coverage, and their own records have the known errors."], "members": [{"member": "hydroxylated α-Al₂O₃(0001), with 15.3 bridging OH per nm²", "note": "2p3/2 of Ga in GaEt3, bonded to 3 C, and to O of the surface; its sort is unchecked against measurements", "r²SCAN": 1120.68, "HSE06": 1120.68, "PBEsol": 1120.56}, {"member": "α-cristobalite SiO₂(101) with 4.9 single silanols per nm²", "note": "2p3/2 of Ga in GaEt3, bonded to 3 C, and to O of the surface; its sort is unchecked against measurements", "r²SCAN": 1121.63, "HSE06": 1121.63, "PBEsol": 1121.5}, {"member": "hydroxylated monoclinic ZrO₂(-111), with 4.5 bridging OH per nm²", "note": "2p3/2 of Ga in GaEt3, bonded to 3 C, and to O of the surface; its sort is unchecked against measurements", "r²SCAN": 1120.61, "HSE06": 1120.61, "PBEsol": 1120.51}, {"member": "hydroxylated monoclinic HfO₂(-111), with 2.3 terminal OH and 2.3 bridging OH per nm²", "note": "2p3/2 of Ga in GaEt3, bonded to 3 C, and to O of the surface; its sort is unchecked against measurements", "r²SCAN": 1120.97, "HSE06": 1120.97, "PBEsol": 1120.84}], "agreement": {"margin": 0.1, "all methods": {"on_each_member's_sign": {"agree": 4, "disagree": 0}, "on_each_pair's_order": {"agree": 5, "disagree": 0, "too_close_to_tell": 1}}, "HSE06 against r²SCAN": {"on_each_member's_sign": {"agree": 4, "disagree": 0}, "on_each_pair's_order": {"agree": 5, "disagree": 0, "too_close_to_tell": 1}, "mean_difference": 0.0, "mean_absolute_difference_as_percent_of_the_mean_size": 0.0, "mean_absolute_difference_in_changes_between_members_as_percent_of_their_mean_size": 0.0}, "PBEsol against r²SCAN": {"on_each_member's_sign": {"agree": 4, "disagree": 0}, "on_each_pair's_order": {"agree": 5, "disagree": 0, "too_close_to_tell": 1}, "mean_difference": -0.12, "mean_absolute_difference_as_percent_of_the_mean_size": 0.0, "mean_absolute_difference_in_changes_between_members_as_percent_of_their_mean_size": 3.0}}}, {"quantity": "shift from free GaEt3's Ga bonded to 3 C, in eV", "methods_and_checks": ["Plane-wave PAW DFT in VASP 6.6.1, as the difference of total energies with and without a core hole, corrected on a surface for the hole's periodic images. Each functional takes the same structure, which r²SCAN+rVV10 in our DFT code relaxed, mostly from a learned potential's proposal. Each element's binding energies are tied to one measured line, so the functionals' agreement on their size shows little, and it's their changes between members that test them. The runs have a frozen core, and on our test molecules r²SCAN's 2p shifts of Al, Si, P and S were on average 6 to 7% larger than all-electron PySCF's, by up to 0.6 eV, and some metals' were off by as large a share or more. A small shift whose initial- and final-state parts nearly cancel can be off by a larger one. A member with unlike atoms of an element gives the sort that its note names. Unless the quantity names an element, that atom can be of another element from one member to the next, as the one that binds comes first. Outside metals each face has its own zero, its vacuum level, so a change of binding energy between faces includes that of their potentials, and spectra wouldn't show it as it stands. Members can differ in their site and coverage, and their own records have the known errors."], "members": [{"member": "hydroxylated α-Al₂O₃(0001), with 15.3 bridging OH per nm²", "note": "2p3/2 of Ga in GaEt3, bonded to 3 C, and to O of the surface; counted from free GaEt3's Ga bonded to 3 C; its sort is unchecked against measurements", "r²SCAN": -2.09, "HSE06": -2.09, "PBEsol": -2.11}, {"member": "α-cristobalite SiO₂(101) with 4.9 single silanols per nm²", "note": "2p3/2 of Ga in GaEt3, bonded to 3 C, and to O of the surface; counted from free GaEt3's Ga bonded to 3 C; its sort is unchecked against measurements", "r²SCAN": -1.14, "HSE06": -1.14, "PBEsol": -1.16}, {"member": "hydroxylated monoclinic ZrO₂(-111), with 4.5 bridging OH per nm²", "note": "2p3/2 of Ga in GaEt3, bonded to 3 C, and to O of the surface; counted from free GaEt3's Ga bonded to 3 C; its sort is unchecked against measurements", "r²SCAN": -2.15, "HSE06": -2.16, "PBEsol": -2.15}, {"member": "hydroxylated monoclinic HfO₂(-111), with 2.3 terminal OH and 2.3 bridging OH per nm²", "note": "2p3/2 of Ga in GaEt3, bonded to 3 C, and to O of the surface; counted from free GaEt3's Ga bonded to 3 C; its sort is unchecked against measurements", "r²SCAN": -1.79, "HSE06": -1.79, "PBEsol": -1.82}], "agreement": {"margin": 0.1, "all methods": {"on_each_member's_sign": {"agree": 4, "disagree": 0}, "on_each_pair's_order": {"agree": 5, "disagree": 0, "too_close_to_tell": 1}}, "HSE06 against r²SCAN": {"on_each_member's_sign": {"agree": 4, "disagree": 0}, "on_each_pair's_order": {"agree": 5, "disagree": 0, "too_close_to_tell": 1}, "mean_difference": -0.0025, "mean_absolute_difference_as_percent_of_the_mean_size": 0.1, "mean_absolute_difference_in_changes_between_members_as_percent_of_their_mean_size": 0.9}, "PBEsol against r²SCAN": {"on_each_member's_sign": {"agree": 4, "disagree": 0}, "on_each_pair's_order": {"agree": 5, "disagree": 0, "too_close_to_tell": 1}, "mean_difference": -0.0175, "mean_absolute_difference_as_percent_of_the_mean_size": 1.0, "mean_absolute_difference_in_changes_between_members_as_percent_of_their_mean_size": 2.7}}}, {"quantity": "C 1s binding energy from the clean face's vacuum level, in eV", "methods_and_checks": ["Plane-wave PAW DFT in VASP 6.6.1, as the difference of total energies with and without a core hole, corrected on a surface for the hole's periodic images. Each functional takes the same structure, which r²SCAN+rVV10 in our DFT code relaxed, mostly from a learned potential's proposal. Each element's binding energies are tied to one measured line, so the functionals' agreement on their size shows little, and it's their changes between members that test them. The runs have a frozen core, and on our test molecules r²SCAN's 2p shifts of Al, Si, P and S were on average 6 to 7% larger than all-electron PySCF's, by up to 0.6 eV, and some metals' were off by as large a share or more. A small shift whose initial- and final-state parts nearly cancel can be off by a larger one. A member with unlike atoms of an element gives the sort that its note names. Unless the quantity names an element, that atom can be of another element from one member to the next, as the one that binds comes first. Outside metals each face has its own zero, its vacuum level, so a change of binding energy between faces includes that of their potentials, and spectra wouldn't show it as it stands. Members can differ in their site and coverage, and their own records have the known errors."], "members": [{"member": "hydroxylated α-Al₂O₃(0001), with 15.3 bridging OH per nm²", "note": "1s of C in GaEt3, bonded to 2 H, C and Ga; its sort is unchecked against measurements", "r²SCAN": 287.91, "HSE06": 287.92, "PBEsol": 288.03}, {"member": "α-cristobalite SiO₂(101) with 4.9 single silanols per nm²", "note": "1s of C in GaEt3, bonded to 2 H, C and Ga; its sort is unchecked against measurements", "r²SCAN": 288.83, "HSE06": 288.86, "PBEsol": 288.93}, {"member": "hydroxylated monoclinic ZrO₂(-111), with 4.5 bridging OH per nm²", "note": "1s of C in GaEt3, bonded to 2 H, C and Ga; the mean of 2 at 288.01 and 1 at 288.34 in r²SCAN; its sort is unchecked against measurements", "r²SCAN": 288.12, "HSE06": 288.14, "PBEsol": 288.23}, {"member": "hydroxylated monoclinic HfO₂(-111), with 2.3 terminal OH and 2.3 bridging OH per nm²", "note": "1s of C in GaEt3, bonded to 2 H, C and Ga, and to Hf of the surface; its sort is unchecked against measurements", "r²SCAN": 288.29, "HSE06": 288.32, "PBEsol": 288.37}], "agreement": {"margin": 0.1, "all methods": {"on_each_member's_sign": {"agree": 4, "disagree": 0}, "on_each_pair's_order": {"agree": 6, "disagree": 0}}, "HSE06 against r²SCAN": {"on_each_member's_sign": {"agree": 4, "disagree": 0}, "on_each_pair's_order": {"agree": 6, "disagree": 0}, "mean_difference": 0.0225, "mean_absolute_difference_as_percent_of_the_mean_size": 0.0, "mean_absolute_difference_in_changes_between_members_as_percent_of_their_mean_size": 2.4}, "PBEsol against r²SCAN": {"on_each_member's_sign": {"agree": 4, "disagree": 0}, "on_each_pair's_order": {"agree": 6, "disagree": 0}, "mean_difference": 0.102, "mean_absolute_difference_as_percent_of_the_mean_size": 0.0, "mean_absolute_difference_in_changes_between_members_as_percent_of_their_mean_size": 4.4}}}, {"quantity": "shift from free GaEt3's C bonded to 2 H, C and Ga, in eV", "methods_and_checks": ["Plane-wave PAW DFT in VASP 6.6.1, as the difference of total energies with and without a core hole, corrected on a surface for the hole's periodic images. Each functional takes the same structure, which r²SCAN+rVV10 in our DFT code relaxed, mostly from a learned potential's proposal. Each element's binding energies are tied to one measured line, so the functionals' agreement on their size shows little, and it's their changes between members that test them. The runs have a frozen core, and on our test molecules r²SCAN's 2p shifts of Al, Si, P and S were on average 6 to 7% larger than all-electron PySCF's, by up to 0.6 eV, and some metals' were off by as large a share or more. A small shift whose initial- and final-state parts nearly cancel can be off by a larger one. A member with unlike atoms of an element gives the sort that its note names. Unless the quantity names an element, that atom can be of another element from one member to the next, as the one that binds comes first. Outside metals each face has its own zero, its vacuum level, so a change of binding energy between faces includes that of their potentials, and spectra wouldn't show it as it stands. Members can differ in their site and coverage, and their own records have the known errors."], "members": [{"member": "hydroxylated α-Al₂O₃(0001), with 15.3 bridging OH per nm²", "note": "1s of C in GaEt3, bonded to 2 H, C and Ga; counted from free GaEt3's C bonded to 2 H, C and Ga; its sort is unchecked against measurements", "r²SCAN": -1.57, "HSE06": -1.59, "PBEsol": -1.58}, {"member": "α-cristobalite SiO₂(101) with 4.9 single silanols per nm²", "note": "1s of C in GaEt3, bonded to 2 H, C and Ga; counted from free GaEt3's C bonded to 2 H, C and Ga; its sort is unchecked against measurements", "r²SCAN": -0.66, "HSE06": -0.66, "PBEsol": -0.68}, {"member": "hydroxylated monoclinic ZrO₂(-111), with 4.5 bridging OH per nm²", "note": "1s of C in GaEt3, bonded to 2 H, C and Ga; the mean of 2 at -1.48 and 1 at -1.14 in r²SCAN; counted from free GaEt3's C bonded to 2 H, C and Ga; its sort is unchecked against measurements", "r²SCAN": -1.36, "HSE06": -1.37, "PBEsol": -1.37}, {"member": "hydroxylated monoclinic HfO₂(-111), with 2.3 terminal OH and 2.3 bridging OH per nm²", "note": "1s of C in GaEt3, bonded to 2 H, C and Ga, and to Hf of the surface; counted from free GaEt3's C bonded to 2 H, C and Ga; its sort is unchecked against measurements", "r²SCAN": -1.2, "HSE06": -1.19, "PBEsol": -1.24}], "agreement": {"margin": 0.1, "all methods": {"on_each_member's_sign": {"agree": 4, "disagree": 0}, "on_each_pair's_order": {"agree": 6, "disagree": 0}}, "HSE06 against r²SCAN": {"on_each_member's_sign": {"agree": 4, "disagree": 0}, "on_each_pair's_order": {"agree": 6, "disagree": 0}, "mean_difference": -0.005, "mean_absolute_difference_as_percent_of_the_mean_size": 0.8, "mean_absolute_difference_in_changes_between_members_as_percent_of_their_mean_size": 3.5}, "PBEsol against r²SCAN": {"on_each_member's_sign": {"agree": 4, "disagree": 0}, "on_each_pair's_order": {"agree": 6, "disagree": 0}, "mean_difference": -0.02, "mean_absolute_difference_as_percent_of_the_mean_size": 1.7, "mean_absolute_difference_in_changes_between_members_as_percent_of_their_mean_size": 3.5}}}, {"quantity": "shift from free GaEt3's C bonded to 3 H and C, in eV", "methods_and_checks": ["Plane-wave PAW DFT in VASP 6.6.1, as the difference of total energies with and without a core hole, corrected on a surface for the hole's periodic images. Each functional takes the same structure, which r²SCAN+rVV10 in our DFT code relaxed, mostly from a learned potential's proposal. Each element's binding energies are tied to one measured line, so the functionals' agreement on their size shows little, and it's their changes between members that test them. The runs have a frozen core, and on our test molecules r²SCAN's 2p shifts of Al, Si, P and S were on average 6 to 7% larger than all-electron PySCF's, by up to 0.6 eV, and some metals' were off by as large a share or more. A small shift whose initial- and final-state parts nearly cancel can be off by a larger one. A member with unlike atoms of an element gives the sort that its note names. Unless the quantity names an element, that atom can be of another element from one member to the next, as the one that binds comes first. Outside metals each face has its own zero, its vacuum level, so a change of binding energy between faces includes that of their potentials, and spectra wouldn't show it as it stands. Members can differ in their site and coverage, and their own records have the known errors."], "members": [{"member": "hydroxylated α-Al₂O₃(0001), with 15.3 bridging OH per nm²", "note": "1s of C in GaEt3, bonded to 3 H and C; counted from free GaEt3's C bonded to 3 H and C; its sort is unchecked against measurements", "r²SCAN": -1.47, "HSE06": -1.48, "PBEsol": -1.48}, {"member": "α-cristobalite SiO₂(101) with 4.9 single silanols per nm²", "note": "1s of C in GaEt3, bonded to 3 H and C; the mean of 2 at -0.94 and 1 at -0.32 in r²SCAN; counted from free GaEt3's C bonded to 3 H and C; its sort is unchecked against measurements", "r²SCAN": -0.74, "HSE06": -0.74, "PBEsol": -0.77}, {"member": "hydroxylated monoclinic ZrO₂(-111), with 4.5 bridging OH per nm²", "note": "1s of C in GaEt3, bonded to 3 H and C; the mean of 2 at -1.28 and 1 at -0.94 in r²SCAN; counted from free GaEt3's C bonded to 3 H and C; its sort is unchecked against measurements", "r²SCAN": -1.17, "HSE06": -1.17, "PBEsol": -1.19}, {"member": "hydroxylated monoclinic HfO₂(-111), with 2.3 terminal OH and 2.3 bridging OH per nm²", "note": "1s of C in GaEt3, bonded to 3 H and C; counted from free GaEt3's C bonded to 3 H and C; its sort is unchecked against measurements", "r²SCAN": -0.88, "HSE06": -0.88, "PBEsol": -0.92}], "agreement": {"margin": 0.1, "all methods": {"on_each_member's_sign": {"agree": 4, "disagree": 0}, "on_each_pair's_order": {"agree": 6, "disagree": 0}}, "HSE06 against r²SCAN": {"on_each_member's_sign": {"agree": 4, "disagree": 0}, "on_each_pair's_order": {"agree": 6, "disagree": 0}, "mean_difference": -0.0025, "mean_absolute_difference_as_percent_of_the_mean_size": 0.2, "mean_absolute_difference_in_changes_between_members_as_percent_of_their_mean_size": 1.2}, "PBEsol against r²SCAN": {"on_each_member's_sign": {"agree": 4, "disagree": 0}, "on_each_pair's_order": {"agree": 6, "disagree": 0}, "mean_difference": -0.025, "mean_absolute_difference_as_percent_of_the_mean_size": 2.3, "mean_absolute_difference_in_changes_between_members_as_percent_of_their_mean_size": 4.0}}}, {"quantity": "shift from the substrate's own line, of a surface atom that the species has changed, in eV", "methods_and_checks": ["Plane-wave PAW DFT in VASP 6.6.1, as the difference of total energies with and without a core hole, corrected on a surface for the hole's periodic images. Each functional takes the same structure, which r²SCAN+rVV10 in our DFT code relaxed, mostly from a learned potential's proposal. Each element's binding energies are tied to one measured line, so the functionals' agreement on their size shows little, and it's their changes between members that test them. The runs have a frozen core, and on our test molecules r²SCAN's 2p shifts of Al, Si, P and S were on average 6 to 7% larger than all-electron PySCF's, by up to 0.6 eV, and some metals' were off by as large a share or more. A small shift whose initial- and final-state parts nearly cancel can be off by a larger one. A member with unlike atoms of an element gives the sort that its note names. Unless the quantity names an element, that atom can be of another element from one member to the next, as the one that binds comes first. Outside metals each face has its own zero, its vacuum level, so a change of binding energy between faces includes that of their potentials, and spectra wouldn't show it as it stands. Members can differ in their site and coverage, and their own records have the known errors."], "members": [{"member": "hydroxylated α-Al₂O₃(0001), with 15.3 bridging OH per nm²", "note": "1s of surface O bonded to H and 2 Al, and to Ga of the species; its sort is unchecked against measurements", "r²SCAN": 1.71, "HSE06": 1.74, "PBEsol": 1.59}, {"member": "α-cristobalite SiO₂(101) with 4.9 single silanols per nm²", "note": "1s of surface O bonded to H and Si, and to Ga of the species; its sort is unchecked against measurements", "r²SCAN": 0.76, "HSE06": 0.77, "PBEsol": 0.71}, {"member": "hydroxylated monoclinic ZrO₂(-111), with 4.5 bridging OH per nm²", "note": "1s of surface O bonded to H and Zr, and to Ga of the species; its sort is unchecked against measurements", "r²SCAN": 1.33, "HSE06": 1.32, "PBEsol": 1.2}, {"member": "hydroxylated monoclinic HfO₂(-111), with 2.3 terminal OH and 2.3 bridging OH per nm²", "note": "4f7/2 of surface Hf bonded to 6 O, and to C of the species; its sort is unchecked against measurements", "r²SCAN": 0.14, "HSE06": 0.17, "PBEsol": 0.12}], "agreement": {"margin": 0.1, "all methods": {"on_each_member's_sign": {"agree": 4, "disagree": 0}, "on_each_pair's_order": {"agree": 6, "disagree": 0}}, "HSE06 against r²SCAN": {"on_each_member's_sign": {"agree": 4, "disagree": 0}, "on_each_pair's_order": {"agree": 6, "disagree": 0}, "mean_difference": 0.015, "mean_absolute_difference_as_percent_of_the_mean_size": 2.0, "mean_absolute_difference_in_changes_between_members_as_percent_of_their_mean_size": 2.7}, "PBEsol against r²SCAN": {"on_each_member's_sign": {"agree": 4, "disagree": 0}, "on_each_pair's_order": {"agree": 6, "disagree": 0}, "mean_difference": -0.08, "mean_absolute_difference_as_percent_of_the_mean_size": 8.1, "mean_absolute_difference_in_changes_between_members_as_percent_of_their_mean_size": 7.6}}}]}